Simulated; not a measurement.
{"formula": "Tl2Hg3Se4", "space_group": "C2/c", "property": "the gap, split-off energies, and Rashba and valley splittings of an insulator", "method": {"name": "a study of the band edges with spin–orbit coupling, starting from the crystal as relaxed in r²SCAN+rVV10", "program": "dft", "settings": {"functional": "r2SCAN"}, "run_in": "r²SCAN with spin–orbit coupling", "as_run": ["The DFT code calculated the crystal again in r²SCAN with spin–orbit coupling, self-consistently and with no atom moved."], "in_general": "The DFT code finds the band edges self-consistently with spin–orbit coupling, on the ground state's structure. A Rashba or other linear coefficient is half the slope at which the spins' branches part, from where time reversal joins them. In r²SCAN, split-off energies lie typically 5% under the measurements in Carrier and Wei (arXiv:cond-mat/0403409). One giant Rashba splitting matches Sakano's photoemission (arXiv:1205.3005). The gaps are too narrow. The DFT code gives the levels and spins. Our own scripts take their differences and slopes, and take the crystal field out of a split-off energy by Hopfield's model."}, "notes": ["The DFT code calculated the crystal again in r²SCAN with spin–orbit coupling, self-consistently and with no atom moved.", "The crystal has an inversion, which with time reversal keeps every level twofold, so no band's spins are split."], "structure": {"cell": {"a": 12.01, "b": 6.972, "c": 13.282, "beta": 116.2}, "sites": [["Tl", "8f", 0.1661, 0.0861, 0.0472], ["Hg", "4e", 0, 0.1349, 0.25], ["Hg", "8f", 0.0572, 0.3802, 0.6528], ["Se", "8f", 0.0987, 0.3597, 0.4325], ["Se", "8f", 0.1839, 0.1026, 0.7624]], "relaxed_in": "r²SCAN+rVV10", "starting_structure": "a measured one from the Crystallography Open Database"}, "values": {"band_gap_with_spin–orbit_coupling_in_r²SCAN_in_eV": 1.36, "split-off_energy_of_the_valence_edge_in_r²SCAN_in_eV": null, "spin_splitting_at_the_valence_edge_in_r²SCAN_in_meV": 0, "linear_coefficient_of_the_valence_edge's_spin_splitting_in_r²SCAN_in_eV_Å": 0, "share_of_Rashba's_pattern_in_the_valence_edge's_spins_in_r²SCAN_in_%": 0, "share_of_the_valence_edge's_spins_on_one_axis_in_r²SCAN_in_%": null, "overall_share_of_the_valence_edge's_spins_on_one_axis_in_r²SCAN_in_%": null, "split-off_energy_of_the_conduction_edge_in_r²SCAN_in_eV": null, "spin_splitting_at_the_conduction_edge_in_r²SCAN_in_meV": 0, "linear_coefficient_of_the_conduction_edge's_spin_splitting_in_r²SCAN_in_eV_Å": 0, "share_of_Rashba's_pattern_in_the_conduction_edge's_spins_in_r²SCAN_in_%": 0, "share_of_the_conduction_edge's_spins_on_one_axis_in_r²SCAN_in_%": null, "overall_share_of_the_conduction_edge's_spins_on_one_axis_in_r²SCAN_in_%": null, "valley_splitting_of_the_valence_edge_in_r²SCAN_in_meV": 0}, "notes_on_the_results": {"notes": ["Band gap with the coupling: 1.36 eV, indirect, from a point near k = (0.81, 0.35, −0.29) to Γ, against 1.38 eV without it. At the conduction edge's k-point the direct gap is only 53 meV wider. Here k is in the reciprocal axes of the conventional cell.", "Without the coupling, neither edge is a threefold level that lies clear of the other bands, so no split-off energy is given."]}, "run_times": {"this_calculation": ["r²SCAN single point (18 atoms, 24 k-points): 13 s on 4 vCPUs (AMD EPYC).", "r²SCAN single point (18 atoms, 81 k-points): 30 s on 16 vCPUs (Intel Xeon).", "r²SCAN single point with band energies, 2 runs (18 atoms, 24 k-points): 36 s (bands at 34 k-points) and 71 s (bands at 55 k-points) on 16 vCPUs (Intel Xeon).", "r²SCAN single point with band energies (18 atoms, 24 k-points, bands at 15 k-points): 28 s on 4 vCPUs (AMD EPYC).", "r²SCAN+SOC single point with band energies (18 atoms, 24 k-points, with a search for the band edges over many further k-points): 28 s on 16 vCPUs (AMD EPYC).", "Together these used 47 vCPU-minutes."]}}